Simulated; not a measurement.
{"material": "amorphous As₂₀Si₉Te₄₁Se₃₀", "family": "infrared chalcogenide glasses", "design": {"base": "Te", "second": "Se", "second_percent": 30, "third": "Si", "third_percent": 9, "fourth": "As", "fourth_percent": 20}, "nominal_atomic_percent": {"As": 20.0, "Se": 30.0, "Si": 9.0, "Te": 41.0}, "method": "A learned potential (a NEP) cooled 6 melts of about 100 atoms (starting temperature 1200 K) at 0.7 K/ps, under 0.3 GPa, and another, PET-MAD, annealed them. r²SCAN+rVV10 then relaxed each glass's atoms and volume at 0 K. The melts were cooled under a load, which was chosen to bring six trial glasses near their measured densities. So fast a quench leaves more disorder than a real glass has, and the composition may really crystallise or unmix. The cells were relaxed in r²SCAN+rVV10 at one k-point, without spin, first by VASP and then more tightly by our DFT code, which moved a cell's atoms by up to 1.44 Å. The density, the neighbours, the spectrum and HSE06's levels are our DFT code's, of the cells as it left them. The moduli, the formation energy and any dielectric constant are VASP's, of the cells as VASP had left them. A cell counts as relaxed if no force is over 0.15 eV/Å. A learned potential proposes how the ions follow a strain or a field, and directions in which it slides are pinned. That can leave one cell's modulus a fifth too high. The moduli are Voigt's averages, an upper bound. Neighbours are counted within 0.4 Å of the sum of their covalent radii but not across four-membered rings, and their means are over the atoms. The mean bond length averages each kind of bond's median. The formation energy is from the elements' crystals and molecules, whose runs had their own cutoff and k-meshes, with no correction. The electrons' responses are plain r²SCAN's. The spectrum is our DFT code's, of independent electrons on a 2×2×2 mesh, with the empty bands raised by HSE06's shift. Tauc's line is fitted where α is 100,000 to 400,000 per cm. The index is at 1550 nm, from that spectrum alone. The index leaves out the defects' absorption, below the Tauc gap or under 0.25 eV in r²SCAN. From that cut up to the foot of the range of Tauc's fit, or to 0.2 eV above the cut if that is higher, ε₂ is capped by a curve of Tauc's form, (1 − cut/E)², which is scaled to meet the spectrum there, so that ε₂ falls to zero with no step. That shape is a choice. The index's standard error holds the cut and the cap still. A nearly gapless cell's index can be a fifth from the others'. The gap between a cell's HSE06 levels is left out where its gap at Γ in r²SCAN+rVV10 is under 0.25 eV, as such a cell may have a lower state with spin. In plain r²SCAN the mean gap of the cells whose HSE06 gaps are given is 0.74 eV at Γ, but 0.65 eV on the spectrum's mesh, so a gap at Γ can overstate a cell's band gap.", "check_against_measurements": {"summary": "Against measurements on chalcogenide films and glasses, this method's mean error, and its root-mean-square error in a change, were: density 3% low and 4% (32 cases, and 1 with no value); Young's modulus 14% low and 20% (32 cases); index 7% high and 11% (18 cases); dielectric constant κ 4% high and 24% (8 cases, and 2 with no value); Tauc gap 22% low and 29% (27 cases). Over amorphous materials of all sorts, they were 1% high and 2% for 50 bond lengths, and 1% high and 13% for 53 coordination numbers. Between like materials the Tauc gap did no better than predicting no change. There were too few cases to judge dielectric constant κ. No formation energy or thermal conductivity was compared. The check didn't have the cap on the spectrum, or our DFT code's relaxation, spectra and levels, so the errors with those are untested.", "properties": {"density": {"bar": "met", "least_change_taken_as_resolved": "10%"}, "Young's modulus": {"bar": "missed, with an error in a change of 20%, against a bar of 13% and 44% for predicting no change", "least_change_taken_as_resolved": "22%"}, "refractive index": {"bar": "missed, with an error in a change of 11%, against a bar of 3.5% and 22% for predicting no change", "least_change_taken_as_resolved": "13%"}, "mean bond length": {"bar": "missed, with an error in a change of 2.7% among films, against a bar of 2% and 22% for predicting no change", "least_change_taken_as_resolved": "4%"}, "mean coordination number": {"bar": "missed, with an error in a change of 13% (15% among films), against a bar of 10% and 69% for predicting no change", "least_change_taken_as_resolved": "17%"}}, "failed": {"Tauc gap, between like materials": "an error in a change of 29%, against a bar of 9% and 24% for predicting no change"}}, "density_g_per_cm3": {"mean": 4.748, "standard_error": 0.02, "cells": 6}, "youngs_modulus_gpa": null, "refractive_index": {"mean": 3.277, "standard_error": 0.042, "cells": 6}, "static_dielectric_constant": {"mean": 16.453, "standard_error": 1.167, "cells": 3}, "tauc_gap_ev": {"mean": 1.01, "standard_error": 0.036, "cells": 6}, "mean_coordination": {"mean": 2.437, "standard_error": 0.008, "cells": 6}, "mean_bond_length_angstrom": {"mean": 2.533, "standard_error": 0.002, "cells": 6}, "formation_energy_ev_per_atom": {"mean": -0.043, "standard_error": 0.003, "cells": 6}, "reuss_lower_bound_on_youngs_modulus_gpa": null, "neighbours": {"As": {"As": {"number": 0.517, "median_distance_angstrom": 2.503}, "Se": {"number": 1.167, "median_distance_angstrom": 2.432}, "Si": {"number": 0.033, "median_distance_angstrom": 2.411}, "Te": {"number": 1.292, "median_distance_angstrom": 2.649}}, "Se": {"As": {"number": 0.778, "median_distance_angstrom": 2.432}, "Si": {"number": 1.044, "median_distance_angstrom": 2.291}, "Te": {"number": 0.172, "median_distance_angstrom": 2.59}}, "Si": {"As": {"number": 0.074, "median_distance_angstrom": 2.411}, "Se": {"number": 3.481, "median_distance_angstrom": 2.291}, "Te": {"number": 0.444, "median_distance_angstrom": 2.533}}, "Te": {"As": {"number": 0.63, "median_distance_angstrom": 2.649}, "Se": {"number": 0.126, "median_distance_angstrom": 2.59}, "Si": {"number": 0.098, "median_distance_angstrom": 2.533}, "Te": {"number": 1.285, "median_distance_angstrom": 2.793}}}, "spectrum": {"note": "Near and below the gap it includes the defect states that so fast a quench leaves. There one cell's transition can dominate, and so coarse a mesh can exaggerate it. Points that those lowest transitions dominate are left out.", "photon_energy_ev": [1.0, 1.5, 2.0, 2.5, 3.0, 3.5, 4.0], "epsilon_2": [0.557, 3.197, 7.249, 10.064, 10.745, 10.311, 9.556]}, "each_cells_hse06_gap_between_levels_at_gamma_ev": [1.303, 1.169, 1.29, 0.68, null, 1.032], "hse06_shift_of_the_spectrum_ev": 0.385, "each_cells_refractive_index": [3.255, 3.117, 3.423, 3.341, 3.269, 3.245], "notes_on_the_results": {"why_null": "Values of youngs_modulus_gpa and reuss_lower_bound_on_youngs_modulus_gpa that aren't known to be sound are left out.", "remarks": ["Cell 2 gave no response to a field. As VASP had left it, its gap in r²SCAN is under 0.25 eV, which is too narrow for a finite field.", "HSE06's highest filled and lowest empty levels at Γ may be a defect's.", "HSE06's shift is how much further apart it puts the six levels on each side of the gap, on average, than r²SCAN does.", "Tauc's line is fitted to the cells' mean r²SCAN spectrum of independent electrons, raised by HSE06's shift, where α is 100,000 to 400,000 cm⁻¹.", "The cells that have a spectrum have a mean density of 4.748 g/cm³.", "The index depends on the place and the shape of its cut. With a linear ramp from 0.2 eV below the cut to 0.2 eV above it, in place of the cap, it would be 3.298."]}, "run_times": ["melt and quench on a learned NEP in LAMMPS, and an anneal on PET-MAD-S 1.6, 6 runs (100 atoms): 1,226 to 1,433 s each on 4 vCPUs (AMD EPYC).", "r²SCAN+rVV10 relaxation in our DFT code, 6 runs (100 atoms): 102 to 578 s each on 8 vCPUs (AMD EPYC, Intel Xeon).", "r²SCAN optical spectrum and HSE06 levels in our DFT code, 6 runs (100 atoms): 125 to 203 s each on 16 vCPUs (AMD EPYC, Intel Xeon)."]}